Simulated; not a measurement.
{"formula": "ScIn3F6", "space_group": "Fmmm", "property": "orbital make-up of the electronic states", "method": {"name": "r²SCAN, with Löwdin's projections of the states", "program": "our DFT code", "known_error": "In our tests on 61 crystals, our DFT code and VASP agreed within 0.05 eV on a centre and 1 point on a share nine times in ten, but another choice of orbitals often changes a share by 10 to 60% of itself, and typically moves a centre by 0.1 eV, or by 0.3 for an early metal's d and 0.7 for a metal's p."}, "notes": ["Our DFT code projects the states on free atoms' orbitals, made orthogonal by Löwdin's method, and our own script averages over energy, so counts and shares are approximate.", "A shell's centre is the mean energy of the middle 80% of its filled states, over all its element's atoms, and its marks are the means around their 10% and 90% points. Its count includes its share of the bonds, so a formally empty shell has one too.", "What a shell has below the lowest energy that is counted, as in the 2s bands of N, O and F, is left out, so its count can be short.", "Energies are from the valence-band top, and states are counted down to −12 eV, or −17 for In 5s. A shell may have gaps between its marks, so its centre is a mean and needn't be a level. Weight in a distant band can pull a mark far out, and the centre too.", "The shares of the highest filled and the lowest empty state are means over any states that are degenerate with them. Those within 0.3 eV can differ, since a flatter band nearby can outweigh that state.", "The rest of the states lies in shells that aren't named, such as most elements' outer s, or in no orbital, as between the atoms. Most metals' empty p shells aren't projected on, so their neighbours' counts and shares take in part of that weight.", "The d shell of Sc is wide enough to take in part of the neighbours' states, so its weight in the filled states can be too high.", "These states are calculated without spin–orbit coupling, which would split In 5p.", "The remaining notes are on the crystal's structure and ground state.", "The gap of a halide in r²SCAN is typically 25 to 35% too narrow, by our tests."], "values": {"filled_shells": {"Sc 3d": {"electrons_per_atom": 1.0, "centre_eV": -4.85, "lower_mark_eV": -5.5, "upper_mark_eV": -2.9}, "In 5s": {"electrons_per_atom": 1.7, "centre_eV": -1.93, "lower_mark_eV": -5.5, "upper_mark_eV": -0.2}, "In 5p": {"electrons_per_atom": 0.5, "centre_eV": -3.81, "lower_mark_eV": -5.3, "upper_mark_eV": -0.8}, "F 2p": {"electrons_per_atom": 5.6, "centre_eV": -4.16, "lower_mark_eV": -5.3, "upper_mark_eV": -3.1}}, "shares_within_0.3_eV_of_the_valence_band_top_percent": {"In 5s": 70, "F 2p": 23, "In 5p": 4, "Sc 3d": 1, "the rest": 2}, "shares_within_0.3_eV_of_the_conduction_band_bottom_percent": {"In 5p": 86, "F 2p": 6, "In 5s": 4, "the rest": 3}, "shares_of_the_highest_filled_state_percent": {"In 5s": 73, "F 2p": 23, "In 5p": 2, "Sc 3d": 1, "the rest": 2}, "shares_of_the_lowest_empty_state_percent": {"In 5p": 93, "F 2p": 2, "In 5s": 1, "the rest": 4}}, "structure": {"cell": {"a": 7.647, "b": 9.018, "c": 11.025}, "sites": [["Sc", "4a", 0, 0, 0], ["In", "4b", 0, 0, 0.5], ["In", "8f", 0.25, 0.25, 0.25], ["F", "8h", 0, 0.2222, 0], ["F", "16n", 0.1889, 0, 0.1289]], "relaxed_in": "r²SCAN", "starting_structure": "a calculated one from the Alexandria database"}, "ground_state": {"method": "r²SCAN", "program": "our DFT code", "energy_above_hull_meV_per_atom": 133, "magnetic_order": "none"}, "run_times": {"this_property": ["Our DFT code, r²SCAN single point with density of states (10 atoms, 5×5×5 k-mesh, 11×11×11 k-mesh for the density of states): 10 s on 16 vCPUs (AMD EPYC)."]}}